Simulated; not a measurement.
{"film": "Rh", "face": "Rh(111)", "precursor": "Rh(C2H4)2Cp", "co_reactants": ["H2O"], "abbreviations": {"CpH": "cyclopentadiene, C5H6", "Cp": "cyclopentadienyl, C5H5"}, "about": "A calculated cycle of thermal atomic layer deposition (ALD), in growth on one face of the film itself, so it says nothing of nucleation on another material. Its values are calculated, and use a measurement only where they say so. The precursor and the process may never have been tried, and volatility wasn't calculated. * marks an adsorbed species, (g) a gas and (s) a solid. Formulas show which atoms are joined, and no multiple bonds.", "caveat": "In rev-vdW-DF2's tests of this slab with Cl, CO and an adatom, a finer k-mesh than the energies' moved an energy of adsorption by up to 0.01 eV (0.6%), a wider cell (where the site was the same) by 0.04 eV (2.1%), and more held layers by 0.06 eV (3.0%), where the percentages are of those energies' mean size. The clean slab has no moment in rev-vdW-DF2, but r²SCAN+rVV10 has a magnetic state that is 3 meV an atom lower, which isn't used.", "series": ["Thermal ALD on Rh(111) with H2O, in which the metal's precursor changes", "Thermal ALD on Rh(111) from Rh(C2H4)2Cp, in which the co-reactant changes", "Thermal ALD from Rh(C2H4)2Cp and H2O, in which the film or its face changes"], "conditions": "Rh(C2H4)2Cp at 10 Pa for 2 s, then H2O at 100 Pa for 10 s, each followed by 5 s in vacuum.", "method": {"slab": "The slab was cut from the crystal at rev-vdW-DF2's lattice (a = 3.811 Å), and is 6.6 Å thick, with its lowest 50% of atoms held.", "dft": "Plane-wave PAW DFT in our DFT code. Each adsorbed fragment and each step was calculated alone on a slab about 11 to 14 Å wide. Learned potentials proposed poses and paths, and rev-vdW-DF2 gave the structures and the adsorbates' harmonic vibrations. r²SCAN+rVV10, optB88-vdW and RPBE are single points on those. optB88-vdW is close kin to rev-vdW-DF2, so their agreement shows little. RPBE has no dispersion, and can leave a molecule unbound on those structures, which acts as a false barrier to its landing, so its kinetics means little for bulky precursors.", "network": "The steps were listed by rule: the loss of each ligand, the scissions of small fragments, chosen transfers of H and of ligands, and the ways to volatile products. A step outside that list may be faster. A metal complex or silane that any of our cycles doses is taken only in the pose in which it lands, even where a step makes it on the face. Some have a form that is lower by 0.2 to about 2 eV, so such a step can be far too slow. A larger ligand breaks down only by the one or two routes that a rough search with the learned potential PET-MAD found easiest, and takes H in one order. That choice matters: for one Ru precursor, adding other cycles' carbon fragments cut the growth 7 to 600 times, and the precursor's own deposition thousands of times.", "rates": "Harmonic transition-state theory, on the adsorbates' own modes less a saddle's lowest, with those under 50 cm⁻¹ raised to that, and ideal gases with their full entropy. There's no tunnelling, and equivalent paths count once. Diffusion and a molecule's landing in its adsorbed state are assumed to have no barrier. An atom joins or leaves a solid, with no barrier, as a bare adatom. On a flat face a lone one usually lies well above the solid, so the last ligand may leave more easily at a real step or island. A metal atom can also do so with one of the face's O, as at a kink, and in a further run with one halogen. Either can give etching, which may or may not be real. Where DFT's layers of a compound film's own elements, or of Al or Zn, gather into islands, atoms also pass straight between those and the solids, which can speed etching as well as growth, though a step's values are a lone adatom's. Other atoms first have to leave theirs.", "simulation": "Our own mean-field rate equations, with 15 sites a nm² and nothing fitted to measurements, ran from the clean face for up to 100 cycles. Residues can go on building up for thousands, so even a growth that isn't marked as still changing may later fall, or stop. By-products never return, one with a metal, Si or B but no C or H leaves no faster than its vapour pressure in that functional allows (where it isn't also a reactant, and the calculated solids and 100 Pa of O2 can make it up; RPBE's is often many powers of ten above the others', and can give false etching), and the face keeps its structure. In a cycle, residues stay on top and block the face, and a solid that their chemical potentials favour is only noted. The precursor was also run by itself, on the steps that all its cycles on this face share, and once more with its metal's carbides, nitrides, oxides and phosphides free to grow and one atomic layer of the film within reach. Any carbon of its own can also become graphite, with no barrier, in a third such run, and in no other. In those three its own O, and its N except on a nitride, are crowded as its other fragments are. No other solid has a surface of its own, so the model can miss the growth of an oxide that ends a real window. The cycles ended sooner only where they repeated exactly, or were very slow to integrate. Any others are marked as still changing if their deposit varied by over 5% plus 0.005 atoms a nm² in the last 30, unless they swing. A swing's mean can depend on the time steps. Bare foreign adatoms that are under 1e-20 a site name no solid, unless the face also holds islands of them, or bare carbon chains.", "crowding": "A fragment's binding weakens as in DFT's layers of it, or of one with the same two or more atoms other than H, and steeply beyond the densest, which a small cell can make too sharp for a large ligand. Any other, and NH3, is raised by the layer's spreading pressure times its van der Waals footprint, and if it's volatile by at most its binding. Any attraction in DFT's layers is left out, unless single atoms gather into islands. A gas with a calculated vapour pressure counts as volatile above 1e-4 Pa, a sharp switch that can itself start or stop the growth. Only this cycle's own layers lend their curves, so another cycle on this face may crowd the same fragment differently. A molecule that may lie on top of the layer takes almost no room, so one that evaporates slowly can pile up past a layer. A metal complex's saddle is raised as its reactants are, and any other by the mean of its two sides. There are no hydrogen bonds between unlike species, so NH3 and H2O are hindered too much. In 5678 of our rev-vdW-DF2 calculations of a fragment or a saddle in a layer of another, made after this rule was chosen, the mean rise was 0.52 eV, and 0.80 eV by this rule, whose mean error was 0.50 eV (77% of the rises' mean size). 40% of those layers were of O, CO, Cl or F, and 75% on pure metals. A full layer can jam, since a step's products need their whole size in it, which can give a false lack of growth. Growth can be very sensitive to those sizes: making one residue 7% smaller cut one cycle's a hundredfold, and giving fragments that differ only in H their own sizes, in place of one, moved some onsets by over 200 K, in several functionals alike. The model also assumes that H crowds only H, that bare metal atoms crowd only each other, that a co-reactant's own O, N, halogen, Si, B, Al or Zn species crowd only each other (but for O beside a halide or oxide precursor), and that all the rest crowd each other. In DFT's layers those groups do crowd each other. The assumption stands in for a real layer's defects and for reactions on top of it, so the groups' amounts can add up to more than a real face holds. One further run has a single group. Where a layer was calculated in two cells, and its lone fragment binds more strongly in the wider one than in the narrower, that gain is left out, as is any smaller repulsion."}, "checks_against_measurements": ["This model missed our pass mark against published processes (70% of each outcome right, and temperatures within 50 K, better than guessing their median and 75% in order). So did an earlier version, whose cases guided its changes. It ran at its own doses, on flat faces, and is fitted to no case, but wasn't built blind to any. Growth counted, self-limited or not, at any temperature that the paper tried, unless one foreign solid stayed favoured. The figures are rev-vdW-DF2's. Its new cases are too few for a pass. Of 6 processes that grew the metal, it grew it in 3, but all of those are just old cases with one more dose. In 6 that grew an oxide or a nitride, it grew no metal, but nothing else either. For 7 precursors, its temperatures of decomposition were a mean 219 K from the published ones (42% of the absolute temperature; +162 K with its sign), or 120 K (23%; +40 K) if their carbon can become graphite, against 85 K for guessing their median. Many of the published ones are only upper bounds, and one is disputed. On the old cases, which are no test of the changes, it grew the metal in 19 of the 24 that did (RPBE in 4, and rev-vdW-DF2 in 2 if every adsorbate crowds every other), and wrongly in 3 of the 11 that didn't. It was off by 78 K (16%; +58 K) in 18 lowest reported temperatures of growth, against 47 K for guessing, and by 267 K (50%; +255 K) in 8 of decomposition, or 126 K (24%; +37 K) with graphite, against 86 K. Temperatures outside 50 to 650 °C count as those ends, and without graphite 9 of the 15 precursors didn't decompose below 650 °C. Most of the processes that grew the metal burn the ligands of Ru, Rh or Ir, and none confirms the model's growth from a chloride, or of a silicide or an aluminide.", "Against the tabulated enthalpies of 26 whole reactions of 12 precursors (halides, carbonyls and RuO₄), for each molecule of precursor, the mean absolute error was 1.57 eV (47% of the mean size) in rev-vdW-DF2, 1.59 (47%) in r²SCAN+rVV10, 1.94 (57%) in optB88-vdW and 1.76 (52%) in RPBE. Every one was too far uphill in every method, so the methods' spread doesn't show this error. VASP repeated three of them in all but RPBE, and was a further 0.05 to 0.36 eV uphill (2% to 13% of the error). In rev-vdW-DF2, 93 differences between them of over 0.3 eV (5.1 on average) were 15% off, and 95% had the right sign. So rev-vdW-DF2 missed our pass mark (0.5 eV and 15%). For 3 that burn two precursors' ligands, the mean absolute error was 5.53 eV (8.9% of the mean size) in rev-vdW-DF2, 4.46 (7.1%) in r²SCAN+rVV10, 5.67 (9.1%) in optB88-vdW and 4.88 (7.8%) in RPBE. So rev-vdW-DF2 missed our pass mark (the same).", "Against 15 barriers of small molecules on Ru, Rh, Ir and NiAl, derived from measurements (three are those of functionals that match molecular beams, one of them RPBE), the mean absolute error was 0.41 eV (46% of the mean size) in rev-vdW-DF2, 0.50 (55%) in r²SCAN+rVV10, 0.35 (39%) in optB88-vdW and 0.16 (18%) in RPBE. On average rev-vdW-DF2 put the 7 from the gas 0.56 eV (77%) too low, the 5 splittings on the surface 0.29 eV (31%) too low and the 3 recombinations 0.28 eV (22%) too high. In rev-vdW-DF2, 29 differences between them of over 0.2 eV (0.87 on average) were 58% off, and 86% had the right sign. So rev-vdW-DF2 missed our pass mark (0.2 eV and 25%, with differences under 50% off and 85% right in sign). RPBE met it. Trends between faces are barely tested. No measured case had a halogen, a precursor or a large ligand, or was on Mo or a silicide.", "Against 9 binding energies of H, O and small molecules on Ru, Rh and Ir, derived from measurements, the mean absolute error was 0.33 eV (29% of the mean size) in rev-vdW-DF2, 0.49 (43%) in r²SCAN+rVV10, 0.33 (29%) in optB88-vdW and 0.29 (25%) in RPBE. In rev-vdW-DF2, all of them were too strong. RPBE's error is mostly that of NH₃ and two alkanes, which it binds too weakly or not at all. In rev-vdW-DF2, 7 differences between them of over 0.2 eV (0.61 on average) were 25% off, and 100% had the right sign. So rev-vdW-DF2 missed our pass mark (0.2 eV and 25%, with differences under 50% off and 85% right in sign). Trends between faces are barely tested. No measured case had a halogen, a precursor or a large ligand, or was on Mo or a compound."], "this_network": {"fragments": 66, "steps": {"with a saddle": 93, "with an estimated top": 3}, "layers": 13}, "how_steps_are_given": "Each functional's list is the reaction energy and the barrier (electronic, in eV), and log10 of the rate constant per second at 200, 300 and 400 °C. All are for the bare face, and count from reactants that lie apart, so crowding changes them. A rate is the constant times each reactant's coverage, and a landing's is for one site at its dose's pressure. The bonds and the prefactor are rev-vdW-DF2's, and the prefactor goes with the electronic barrier at 300 °C. The lists of fastest steps rank only scissions, chosen transfers and desorption, and not additions or most other reverse steps, which may be faster.", "cycle": {"simulation": "rev-vdW-DF2's at 400 °C", "outcome": "self-limited growth", "its last cycle's balance for each Rh atom, to two figures, without traces but with side reactions, which an endless supply of gas can make huge": "Rh(C2H4)2Cp(g) + 13 H2O(g) → Rh(s) + 1.1 C2H4(g) + 6 CO2(g) + 0.71 CO(g) + 17 H2(g)", "route": "One closed route along that cycle's net flows, for one unit of Rh. Others run beside it, so its net reaction needn't be the balance.", "net": {"reaction": "Rh(C2H4)2Cp(g) + 18 H2O(g) → Rh(s) + 9 CO2(g) + 49/2 H2(g)", "electronic energy, and free energy at 200, 300 and 400 °C with each gas at 1 bar, in eV": {"rev-vdW-DF2": [7.45, -4.06, -5.58, -7.15], "r²SCAN+rVV10": [9.41, -2.11, -3.62, -5.2], "optB88-vdW": [6.49, -5.03, -6.54, -8.12], "RPBE": [6.81, -4.7, -6.21, -7.79]}, "agreement": "The functionals agree on the sign at 300 °C, where they differ by up to 2.92 eV, or 53% of its mean size.", "by_other_methods": {"about": "Enthalpy at 298 K, partly from measurement. The gases and the solid's free atoms are in each method, in Gaussians, with rev-vdW-DF2's vibrations. The atoms condense by their elements' measured enthalpies of sublimation (CRC Handbook, 2000), and a compound forms from its elements in rev-vdW-DF2. It has no spin–orbit coupling, whose lowering of a heavy atom would put deposition further downhill. No rate or simulation uses it. Against the tabulated enthalpies of 12 reductions of gaseous halides and oxides by H₂, the mean absolute error was 0.46 eV (20% of the mean size) in ωB97M-V, 0.55 (23%) in ωB97M(2) and 0.35 (15%) in CCSD(T). So ωB97M-V missed our pass mark (0.5 eV and 15%). On the 26 reactions by which the slabs' methods were checked, the mean absolute error was 0.72 eV (21% of the mean size) in ωB97M-V, 0.85 (25%) in ωB97M(2) and 0.32 (9.4%) in CCSD(T). On the 3 that burn ligands, the mean absolute error was 1.68 eV (2.7% of the mean size) in ωB97M-V, 1.68 (2.7%) in ωB97M(2) and 0.32 (2.1%) in CCSD(T) (on the 1 that gave a value). No scored case had Rh or Ir.", "enthalpy_at_25_°C_eV": {"CCSD(T)": 6.69, "ωB97M-V": 6.25, "ωB97M(2)": 6.2}}}, "doses": [{"dose": "Rh(C2H4)2Cp", "sum": "Rh(C2H4)2Cp(g) → Rh(s) + 9/4 CCHCHC* + 17/4 H2(g)", "steps": [{"step": "Rh(C2H4)2Cp(g) → Rh(C2H4)2(Cp)*", "rev-vdW-DF2": [-1.41, 0.0, 3.7, 3.7, 3.7], "r²SCAN+rVV10": [-1.77, 0.0, 3.7, 3.7, 3.7], "optB88-vdW": [-1.38, 0.0, 3.7, 3.7, 3.7], "RPBE": [0.27, 0.27, -3.8, -3.2, -2.7]}, {"step": "Rh(C2H4)2(Cp)* → Rh(C2H4)2* + (Cp)*", "note": "Its top isn't a converged saddle, but is held where a learned potential's was.", "rev-vdW-DF2": [-1.89, 0.54, 8.0, 8.9, 9.6], "r²SCAN+rVV10": [-2.1, 0.61, 7.2, 8.3, 9.0], "optB88-vdW": [-1.87, 0.51, 8.3, 9.2, 9.8], "RPBE": [-1.26, 0.46, 8.8, 9.6, 10.2], "log10_prefactor": 13.7}, {"step": "Rh(C2H4)2* → Rh(C2H4)* + C2H4*", "rev-vdW-DF2": [-0.11, 0.09, 11.3, 11.4, 11.5], "r²SCAN+rVV10": [-0.08, 0.11, 11.2, 11.4, 11.5], "optB88-vdW": [-0.11, 0.11, 11.2, 11.3, 11.4], "RPBE": [-0.23, 0.16, 10.7, 10.9, 11.1], "bonds_at_the_saddle": "Rh–C 2.60 Å", "log10_prefactor": 12.3}, {"step": "(Cp)* → cyclo[CCHCHCHCH]* + H*", "rev-vdW-DF2": [0.69, 1.13, 2.8, 4.7, 6.0], "r²SCAN+rVV10": [0.66, 1.16, 2.6, 4.5, 5.9], "optB88-vdW": [0.74, 1.19, 2.3, 4.2, 5.6], "RPBE": [0.74, 1.19, 2.3, 4.2, 5.6], "bonds_at_the_saddle": "C–H 1.71 Å", "log10_prefactor": 14.7}, {"step": "cyclo[CCHCHCHCH]* → CHCHCHCHC*", "rev-vdW-DF2": [-0.57, 0.85, 4.3, 5.8, 6.9], "r²SCAN+rVV10": [-0.67, 0.87, 4.1, 5.6, 6.7], "optB88-vdW": [-0.51, 0.9, 3.8, 5.4, 6.5], "RPBE": [-0.5, 0.89, 3.9, 5.4, 6.6], "bonds_at_the_saddle": "C–C 1.98 Å", "log10_prefactor": 13.3}, {"step": "CHCHCHCHC* → CCHCHCHC* + H*", "rev-vdW-DF2": [-0.23, 0.39, 10.6, 11.1, 11.6], "r²SCAN+rVV10": [-0.3, 0.35, 11.0, 11.5, 11.9], "optB88-vdW": [-0.21, 0.42, 10.2, 10.8, 11.3], "RPBE": [-0.27, 0.37, 10.8, 11.3, 11.7], "bonds_at_the_saddle": "C–H 1.50 Å", "log10_prefactor": 14.5}, {"step": "CCHCHCHC* → CHCHCHC* + C*", "rev-vdW-DF2": [0.58, 1.68, -4.7, -1.6, 0.5], "r²SCAN+rVV10": [0.44, 1.68, -4.7, -1.7, 0.5], "optB88-vdW": [0.71, 1.69, -4.8, -1.8, 0.4], "RPBE": [0.76, 1.72, -5.2, -2.0, 0.2], "bonds_at_the_saddle": "C–C 2.31 Å", "log10_prefactor": 13.1}, {"step": "CHCHCHC* → CCHCHC* + H*", "rev-vdW-DF2": [-0.25, 0.33, 10.8, 11.2, 11.5], "r²SCAN+rVV10": [-0.31, 0.3, 11.0, 11.4, 11.7], "optB88-vdW": [-0.21, 0.38, 10.2, 10.7, 11.1], "RPBE": [-0.23, 0.36, 10.4, 10.9, 11.3], "bonds_at_the_saddle": "C–H 1.57 Å", "log10_prefactor": 14.1}, {"step": "Rh(C2H4)* → Rh* + C2H4*", "rev-vdW-DF2": [0.35, 0.52, 6.8, 7.7, 8.4], "r²SCAN+rVV10": [0.32, 0.46, 7.4, 8.2, 8.8], "optB88-vdW": [0.35, 0.52, 6.7, 7.7, 8.3], "RPBE": [0.61, 0.83, 3.4, 4.9, 6.0], "bonds_at_the_saddle": "Rh–C 2.78 Å", "log10_prefactor": 12.3}, {"step": "C2H4* → CH2CH* + H*", "times": "2", "rev-vdW-DF2": [-0.07, 0.45, 9.0, 9.5, 9.9], "r²SCAN+rVV10": [-0.17, 0.44, 9.0, 9.6, 10.0], "optB88-vdW": [0.08, 0.56, 7.8, 8.6, 9.1], "RPBE": [0.13, 0.62, 7.2, 8.1, 8.7], "bonds_at_the_saddle": "C–H 1.61 Å", "log10_prefactor": 13.5}, {"step": "CH2CH* → C2H2* + H*", "times": "3/4", "rev-vdW-DF2": [-0.42, 0.22, 11.4, 11.7, 11.9], "r²SCAN+rVV10": [-0.46, 0.21, 11.4, 11.7, 11.9], "optB88-vdW": [-0.37, 0.27, 10.8, 11.2, 11.5], "RPBE": [-0.35, 0.28, 10.8, 11.1, 11.4], "bonds_at_the_saddle": "C–H 1.50 Å", "log10_prefactor": 13.6}, {"step": "CH2CH* → CH2C* + H*", "times": "5/4", "rev-vdW-DF2": [-0.48, 0.13, 12.3, 12.5, 12.6], "r²SCAN+rVV10": [-0.53, 0.12, 12.4, 12.6, 12.6], "optB88-vdW": [-0.44, 0.17, 11.9, 12.1, 12.2], "RPBE": [-0.45, 0.15, 12.1, 12.3, 12.4], "bonds_at_the_saddle": "C–H 1.48 Å", "log10_prefactor": 13.6}, {"step": "C2H2* → 2 CH*", "times": "3/4", "rev-vdW-DF2": [-0.46, 0.68, 6.0, 7.1, 8.0], "r²SCAN+rVV10": [-0.57, 0.65, 6.3, 7.4, 8.2], "optB88-vdW": [-0.4, 0.73, 5.4, 6.7, 7.6], "RPBE": [-0.4, 0.72, 5.5, 6.8, 7.7], "bonds_at_the_saddle": "C–C 2.31 Å", "log10_prefactor": 13.1}, {"step": "CH2C* → CHC* + H*", "times": "5/4", "rev-vdW-DF2": [0.33, 1.2, 2.2, 4.2, 5.6], "r²SCAN+rVV10": [0.25, 1.17, 2.6, 4.5, 5.8], "optB88-vdW": [0.46, 1.34, 0.8, 3.0, 4.6], "RPBE": [0.49, 1.34, 0.8, 3.0, 4.6], "bonds_at_the_saddle": "C–H 1.48 Å", "log10_prefactor": 14.8}, {"step": "CHC* + CH* → CHCHC*", "times": "5/4", "rev-vdW-DF2": [0.07, 1.21, 0.1, 2.3, 3.9], "r²SCAN+rVV10": [0.16, 1.35, -1.4, 1.2, 2.9], "optB88-vdW": [0.0, 1.17, 0.5, 2.7, 4.2], "RPBE": [0.01, 1.19, 0.3, 2.5, 4.1], "bonds_at_the_saddle": "C–C 2.00 Å", "log10_prefactor": 13.0}, {"step": "CH* → C* + H*", "times": "1/4", "rev-vdW-DF2": [0.28, 1.03, 3.5, 5.2, 6.4], "r²SCAN+rVV10": [0.17, 0.98, 3.9, 5.6, 6.8], "optB88-vdW": [0.35, 1.09, 2.8, 4.6, 5.9], "RPBE": [0.37, 1.1, 2.7, 4.5, 5.9], "bonds_at_the_saddle": "C–H 1.61 Å", "log10_prefactor": 14.2}, {"step": "CHCHC* + C* → CCHCHC*", "times": "5/4", "rev-vdW-DF2": [-0.54, 0.99, 2.3, 4.2, 5.5], "r²SCAN+rVV10": [-0.39, 1.15, 0.7, 2.8, 4.3], "optB88-vdW": [-0.56, 1.0, 2.2, 4.1, 5.4], "RPBE": [-0.59, 0.99, 2.4, 4.2, 5.5], "bonds_at_the_saddle": "C–C 2.08 Å", "log10_prefactor": 12.9}, {"step": "2 H* → H2*, with no saddle by assumption", "times": "17/4", "note": "Many starts of H2* fell apart as they relaxed on the learned potential PET-MAD, so the simulation lets it split and rejoin with no saddle, beside any path that has one. DFT didn't test that.", "reaction_energy_eV": {"rev-vdW-DF2": 0.57, "r²SCAN+rVV10": 0.62, "optB88-vdW": 0.53, "RPBE": 0.53}}, {"step": "H2* → H2(g)", "times": "17/4", "rev-vdW-DF2": [0.47, 0.47, 9.4, 10.2, 10.7], "r²SCAN+rVV10": [0.65, 0.65, 7.4, 8.6, 9.3], "optB88-vdW": [0.39, 0.39, 10.3, 10.9, 11.3], "RPBE": [0.22, 0.22, 12.0, 12.3, 12.6], "log10_prefactor": 14.3}, {"step": "Rh* → Rh(s)", "reaction_energy_eV": {"rev-vdW-DF2": -1.55, "r²SCAN+rVV10": -1.62, "optB88-vdW": -1.47, "RPBE": -1.36}}]}, {"dose": "H2O", "sum": "9/4 CCHCHC* + 18 H2O(g) → 9 CO2(g) + 81/4 H2(g)", "steps": [{"step": "CCHCHC* → CHCHC* + C*", "times": "9/4", "rev-vdW-DF2": [0.54, 1.53, -2.7, 0.0, 2.0], "r²SCAN+rVV10": [0.39, 1.54, -2.8, 0.0, 1.9], "optB88-vdW": [0.56, 1.56, -3.1, -0.3, 1.7], "RPBE": [0.59, 1.58, -3.3, -0.4, 1.6], "bonds_at_the_saddle": "C–C 2.08 Å", "log10_prefactor": 13.5}, {"step": "CHCHC* → CHC* + CH*", "times": "9/4", "rev-vdW-DF2": [-0.07, 1.14, 2.0, 4.1, 5.5], "r²SCAN+rVV10": [-0.16, 1.19, 1.5, 3.6, 5.1], "optB88-vdW": [0.0, 1.17, 1.7, 3.8, 5.2], "RPBE": [-0.01, 1.18, 1.6, 3.7, 5.2], "bonds_at_the_saddle": "C–C 2.00 Å", "log10_prefactor": 14.1}, {"step": "H2O(g) → H2O*", "times": "18", "rev-vdW-DF2": [-0.5, 0.0, 5.3, 5.2, 5.2], "r²SCAN+rVV10": [-0.64, 0.0, 5.3, 5.2, 5.2], "optB88-vdW": [-0.51, 0.0, 5.3, 5.2, 5.2], "RPBE": [-0.08, 0.0, 3.7, 3.8, 3.9]}, {"step": "CHC* → CH* + C*", "times": "9/4", "rev-vdW-DF2": [-0.45, 0.87, 3.6, 5.2, 6.3], "r²SCAN+rVV10": [-0.57, 0.85, 3.9, 5.4, 6.5], "optB88-vdW": [-0.45, 0.86, 3.7, 5.2, 6.3], "RPBE": [-0.42, 0.87, 3.6, 5.1, 6.3], "bonds_at_the_saddle": "C–C 2.29 Å", "log10_prefactor": 12.8}, {"step": "CH* → C* + H*", "times": "9/2", "values": "as above"}, {"step": "2 H* → H2*, with no saddle by assumption", "times": "81/4", "values": "as above"}, {"step": "H2* → H2(g)", "times": "81/4", "values": "as above"}, {"step": "CO2* → CO2(g)", "times": "9", "rev-vdW-DF2": [0.17, 0.17, 12.3, 12.4, 12.5], "r²SCAN+rVV10": [0.27, 0.27, 11.3, 11.6, 11.8], "optB88-vdW": [0.23, 0.23, 11.7, 11.9, 12.1], "RPBE": [-0.11, 0.0, 13.0, 13.1, 13.1], "log10_prefactor": 14.0}, {"step": "H2O* + O* → 2 OH*", "times": "18", "rev-vdW-DF2": [0.26, 0.37, 8.8, 9.2, 9.6], "r²SCAN+rVV10": [0.11, 0.37, 8.7, 9.2, 9.5], "optB88-vdW": [0.26, 0.38, 8.7, 9.2, 9.5], "RPBE": [0.53, 0.53, 6.8, 7.7, 8.5], "bonds_at_the_saddle": "O–H 1.32 Å, H–O 1.14 Å", "log10_prefactor": 12.5}, {"step": "OH* → H* + O*", "times": "36", "rev-vdW-DF2": [-0.29, 1.0, 4.3, 5.8, 6.9], "r²SCAN+rVV10": [-0.29, 1.11, 3.1, 4.8, 6.1], "optB88-vdW": [-0.25, 1.05, 3.8, 5.4, 6.6], "RPBE": [-0.3, 0.97, 4.6, 6.1, 7.1], "bonds_at_the_saddle": "O–H 1.36 Å", "log10_prefactor": 14.6}, {"step": "C* + O* → CO*", "times": "9", "rev-vdW-DF2": [-0.96, 1.84, -6.1, -2.7, -0.3], "r²SCAN+rVV10": [-0.79, 2.03, -8.2, -4.4, -1.8], "optB88-vdW": [-1.0, 1.84, -6.1, -2.7, -0.3], "RPBE": [-1.24, 1.8, -5.7, -2.4, 0.0], "bonds_at_the_saddle": "C–O 1.86 Å", "log10_prefactor": 13.5}, {"step": "CO* + O* → CO2*", "times": "9", "rev-vdW-DF2": [0.95, 1.43, -2.1, 0.6, 2.5], "r²SCAN+rVV10": [1.12, 1.54, -3.2, -0.3, 1.7], "optB88-vdW": [0.86, 1.39, -1.6, 1.0, 2.9], "RPBE": [0.38, 1.36, -1.2, 1.3, 3.1], "bonds_at_the_saddle": "O–C 1.78 Å", "log10_prefactor": 13.2}]}]}, "competing_reactions": {"fastest_steps_of_each_reactant_and_ligand": {"Rh(C2H4)2(Cp)*": [{"step": "Rh(C2H4)2(Cp)* → Rh(C2H4)2* + (Cp)*", "values": "as above"}, {"step": "Rh(C2H4)2(Cp)* → Rh(cyclo[CCHCHCHCH])(C2H4)2* + H*", "rev-vdW-DF2": [-1.73, 0.59, 7.9, 8.8, 9.4], "r²SCAN+rVV10": [-1.95, 0.61, 7.6, 8.6, 9.3], "optB88-vdW": [-1.64, 0.6, 7.7, 8.7, 9.3], "RPBE": [-0.91, 0.58, 8.0, 8.9, 9.5], "bonds_at_the_saddle": "C–H 1.56 Å", "log10_prefactor": 13.9}, {"step": "Rh(C2H4)2(Cp)* + H* → Rh(C2H4)2* + CpH*", "note": "Its top isn't a converged saddle, but is held where a learned potential's was.", "rev-vdW-DF2": [-1.26, 0.9, 3.9, 5.5, 6.7], "r²SCAN+rVV10": [-1.38, 1.0, 2.8, 4.6, 5.9], "optB88-vdW": [-1.32, 0.87, 4.2, 5.8, 6.9], "RPBE": [-0.73, 0.64, 6.6, 7.8, 8.6], "log10_prefactor": 13.5}, {"step": "Rh(C2H4)2(Cp)* → Rh(C2H4)2Cp(g)", "rev-vdW-DF2": [1.41, 1.41, 2.7, 5.2, 6.9], "r²SCAN+rVV10": [1.77, 1.77, -1.2, 2.0, 4.2], "optB88-vdW": [1.38, 1.38, 3.0, 5.5, 7.2], "RPBE": [-0.27, 0.0, 13.0, 13.1, 13.1], "log10_prefactor": 17.6}], "H2O*": [{"step": "H2O* → H2O(g)", "rev-vdW-DF2": [0.5, 0.5, 10.1, 10.8, 11.3], "r²SCAN+rVV10": [0.64, 0.64, 8.6, 9.6, 10.2], "optB88-vdW": [0.51, 0.51, 10.0, 10.7, 11.2], "RPBE": [0.08, 0.08, 13.0, 13.1, 13.1], "log10_prefactor": 15.2}, {"step": "H2O* + O* → 2 OH*", "values": "as above"}, {"step": "H2O* → OH* + H*", "rev-vdW-DF2": [-0.03, 0.92, 4.4, 5.8, 6.7], "r²SCAN+rVV10": [-0.17, 0.97, 3.9, 5.4, 6.4], "optB88-vdW": [0.01, 0.95, 4.1, 5.5, 6.5], "RPBE": [0.24, 1.01, 3.5, 5.0, 6.1], "bonds_at_the_saddle": "O–H 1.53 Å", "log10_prefactor": 13.9}], "C2H4*": [{"step": "C2H4* → CH2CH* + H*", "values": "as above"}, {"step": "C2H4* → C2H4(g)", "rev-vdW-DF2": [1.26, 1.26, 3.3, 5.4, 6.9], "r²SCAN+rVV10": [1.49, 1.49, 0.7, 3.3, 5.1], "optB88-vdW": [1.23, 1.23, 3.6, 5.7, 7.2], "RPBE": [0.51, 0.51, 11.2, 12.0, 12.5], "log10_prefactor": 16.5}, {"step": "C2H4* → 2 CH2*", "rev-vdW-DF2": [0.23, 1.23, 0.4, 2.6, 4.1], "r²SCAN+rVV10": [0.11, 1.25, 0.2, 2.4, 3.9], "optB88-vdW": [0.42, 1.32, -0.6, 1.7, 3.4], "RPBE": [0.47, 1.39, -1.3, 1.1, 2.8], "bonds_at_the_saddle": "C–C 1.97 Å", "log10_prefactor": 13.4}], "(Cp)*": [{"step": "(Cp)* → cyclo[CCHCHCHCH]* + H*", "values": "as above"}, {"step": "(Cp)* → CHCHCHCHCH*", "rev-vdW-DF2": [0.36, 1.14, 1.6, 3.6, 5.0], "r²SCAN+rVV10": [0.31, 1.17, 1.3, 3.3, 4.8], "optB88-vdW": [0.44, 1.2, 0.9, 3.0, 4.5], "RPBE": [0.47, 1.23, 0.6, 2.8, 4.3], "bonds_at_the_saddle": "C–C 1.99 Å", "log10_prefactor": 13.6}]}, "the_precursor_alone": {"about": "One dose and purge of the precursor on the clean face at 400 °C, in rev-vdW-DF2's simulation.", "gases_given_off_less_taken_up_per_nm2": {"H2(g)": 6.1, "C2H4(g)": 2.4, "Rh(C2H4)2Cp(g)": -2.3}, "left_on_each_nm2": {"CCHCHC*": 3.1, "CCHCHCHC*": 0.63, "C*": 0.25}, "one_of_its_routes": "Rh(C2H4)2Cp(g) → Rh(s) + CCHCHCHC* + 2 C2H4(g) + H2(g)", "steps": [{"step": "Rh(C2H4)2Cp(g) → Rh(C2H4)2(Cp)*", "values": "as above"}, {"step": "Rh(C2H4)2(Cp)* → Rh(cyclo[CCHCHCHCH])(C2H4)2* + H*", "values": "as above"}, {"step": "Rh(cyclo[CCHCHCHCH])(C2H4)2* → Rh(C2H4)2* + cyclo[CCHCHCHCH]*", "rev-vdW-DF2": [0.53, 0.53, 7.2, 8.2, 8.9], "r²SCAN+rVV10": [0.51, 0.61, 6.2, 7.4, 8.2], "optB88-vdW": [0.51, 0.51, 7.9, 8.8, 9.4], "RPBE": [0.4, 0.4, 8.7, 9.5, 10.0], "bonds_at_the_saddle": "Rh–C 2.85 Å", "log10_prefactor": 12.9}, {"step": "Rh(C2H4)2* → Rh(C2H4)* + C2H4*", "values": "as above"}, {"step": "cyclo[CCHCHCHCH]* → CHCHCHCHC*", "values": "as above"}, {"step": "CHCHCHCHC* → CCHCHCHC* + H*", "values": "as above"}, {"step": "Rh(C2H4)* → Rh* + C2H4*", "values": "as above"}, {"step": "C2H4* → C2H4(g)", "times": "2", "values": "as above"}, {"step": "2 H* → H2*, with no saddle by assumption", "values": "as above"}, {"step": "H2* → H2(g)", "values": "as above"}, {"step": "Rh* → Rh(s)", "values": "as above"}]}, "by_thermodynamics": {"about": "Each reactant's most favourable overall reaction by itself or with the film, whatever its rate, among the calculated solids and this network's gases, by rev-vdW-DF2's free energy at 300 °C.", "Rh(C2H4)2Cp": {"reaction": "Rh(C2H4)2Cp(g) → Rh(s) + 23/4 C(s) + 13/4 CH4(g)", "electronic energy, and free energy at 200, 300 and 400 °C with each gas at 1 bar, in eV": {"rev-vdW-DF2": [-4.73, -6.01, -6.25, -6.48], "r²SCAN+rVV10": [-4.85, -6.12, -6.36, -6.59], "optB88-vdW": [-4.82, -6.1, -6.34, -6.57], "RPBE": [-3.99, -5.27, -5.51, -5.74]}, "agreement": "The functionals agree on the sign at 300 °C, where they differ by up to 0.85 eV, or 14% of its mean size."}, "H2O": "none"}, "decomposition_in_the_gas": {"method": "Single points in Gaussian bases in our DFT code, on PBE0-D3(BJ) structures, for the single steps that a search with the learned potential OrbMol-v2 found likeliest. Saddles have transition-state theory's rates, and bonds that break without one a ceiling, from rejoining at every collision. The rates are for 10 Pa of the vapour in 100 Pa of N2, and are forward ones alone, so less is lost where the products rejoin. Surfaces, chains and routes of several steps aren't counted, and can be far faster. Against 5 measured rates of silanes' and aluminium alkyls' eliminations at high pressure, the rates were off by a mean factor of 18.1 in ωB97M-V, 19.8 in PBE0-D3(BJ) and 86.0 in r²SCAN-D4. As free-energy barriers, in ωB97M-V, 8 differences between them of over 0.2 eV (0.68 on average) were 29% off, and 100% had the right sign. So ωB97M-V missed our pass mark (tenfold, with differences under 50% off and 85% right in sign). No transition metal's rate was checked, nor the slowing at low pressure. These rates aren't in the simulation.", "Rh(C2H4)2Cp": {"fastest_at_400_°C": "Rh(C2H4)2Cp → Rh(C2H4)Cp + C2H4", "log10 of a ceiling on the calculated channels' forward rate per second at 200, 300 and 400 °C": {"ωB97M-V": [0.8, 3.8, 5.6], "PBE0-D3(BJ)": [-0.7, 2.6, 4.8], "r²SCAN-D4": [-1.7, 1.7, 4.1], "ωB97M(2)": [-1.8, 1.7, 4.1], "CCSD(T)": [-0.9, 2.4, 4.7]}}, "H2O": {"fastest_at_400_°C": "H2O → OH + H", "log10 of a ceiling on the calculated channels' forward rate per second at 200, 300 and 400 °C": {"ωB97M-V": [-45.4, -36.0, -29.4], "PBE0-D3(BJ)": [-44.1, -35.0, -28.5], "r²SCAN-D4": [-44.1, -34.9, -28.5], "ωB97M(2)": [-45.7, -36.3, -29.6], "CCSD(T)": [-45.7, -36.3, -29.6]}}}}, "simulated_growth": {"about": "Simulated every 25 °C. Growth is the metal's atoms a nm² in the last cycle, and counts from 0.15. It's unlimited, as in chemical vapour deposition, if it's over 30 or if a dose of the precursor by itself still deposits over a quarter as much after 200 to 1,900 s of it, on the shared steps, which lack any traps or routes that this cycle's add. That deposit may then still be changing, by tenfold or more. What one reactant deposits otherwise is named at about that share, and etching is a net loss of the metal. Such rates assume an endless supply of gas. Self-limited growth needn't be saturated, since the cycle may clear the residues that stop a reactant by itself. A window is where growth is self-limited, the metal's share of the deposit is within 9 at.% of the film's, the precursor doesn't go on depositing with its residues, and no foreign solid is named. One is named only if it's favoured at the end of every dose (in unlimited growth, of the precursor's), among the elements and the incomplete set of compounds, nearly all binary, that were calculated. The face also has to hold over one atom a nm² of each of its foreign elements, even if only in whole ligands, so a solid may be favoured within a window too. Of several, the one that gains most for each of its atoms is named, though another may be more stable. Where the cycles swing, and no solid passes that test in all of them, one that passes it in over half of them is named. All four functionals put every checked deposition from a halide, a carbonyl or RuO4 too far uphill, by about half of its enthalpy's mean size, so a lack of growth, or etching, may be false even where they agree.", "doubt": "The precursor's carbon has no sink in the model's main runs, so any that stays shuts the face, and limits the growth by assumption. A lack of deposition by the precursor alone, or a window's upper end, is therefore no sign that it's stable. In the other limit, if its carbon can also become graphite with no barrier, which may be too easy, the precursor alone first goes on depositing at 350 °C in rev-vdW-DF2. Only bare C atoms and chains become graphite, so any other fragments can jam the face, and delay that by over 100 K. At 350 °C in rev-vdW-DF2; 375 °C in r²SCAN+rVV10 the cycles don't settle, but swing, and their mean is given. Such swings need the model's uniform layer, and may not be real. Whether rev-vdW-DF2 has a window rests on which adsorbates are assumed to crowd each other.", "rev-vdW-DF2": {"outcomes": {"50 to 325 °C": "no growth of Rh, with solid C favoured", "350 °C": "self-limited growth, with solid C favoured", "375 to 650 °C": "self-limited growth"}, "°C": [100, 150, 200, 250, 300, 350, 400], "Rh in a cycle": [0, 0, 0, 0, 0, 1.1, 2.6], "Rh from the precursor alone, with no sink for its carbon": [0.012, 0, 0, 0, 0, 0.0053, 0], "Rh from the precursor alone, if its residues can form solids, and its carbon graphite, with no barrier": [0.028, 0, 0, 0, 0, 0.2, 3.4], "where_the_layer_swings_from_cycle_to_cycle_so_that_the_last_ones'_mean_is_given": "350 °C", "C left in broken ligands by its first dose": [7.7, 14, 15, 16, 16, 16, 16], "at_325_°C_where_the_cycles_give_no_growth": {"left_on_each_nm2": {"O*": 7.9, "CCHCHC*": 3.6, "CCHCHCHC*": 0.52}, "most_limiting_step": "CCHCHCHC* → CHCHCHC* + C*, in the dose and purge of H2O. Its barrier on the bare face is 1.68 eV. Made ten times faster both ways, it raises the growth a few cycles later from 0.03 to 1.8, the most of 28 tried that pile up no residue. Over the last 20 of 200 more cycles the mean growth is 1.8 with that haste, and 0.03 without."}}, "r²SCAN+rVV10": {"outcomes": {"50 to 350 °C": "no growth of Rh, with solid C favoured", "375 °C": "self-limited growth, with solid C favoured", "400 to 650 °C": "self-limited growth"}, "°C": [100, 150, 200, 250, 300, 350, 400], "Rh in a cycle": [0, 0, 0, 0, 0, 0.009, 2.2], "Rh from the precursor alone, with no sink for its carbon": [0, 0.01, 0, 0, 0, 0, 0], "Rh from the precursor alone, if its residues can form solids, and its carbon graphite, with no barrier": [0, 0.0099, 0.0068, 0, 0, 0.01, 3.1], "still_changing_in_the_last_cycle": "200 °C", "where_the_layer_swings_from_cycle_to_cycle_so_that_the_last_ones'_mean_is_given": "375 °C", "C left in broken ligands by its first dose": [8.4, 13, 15, 16, 16, 16, 16], "at_350_°C_where_the_cycles_give_no_growth": {"left_on_each_nm2": {"O*": 8.1, "CCHCHC*": 4.2, "CCHCHCHC*": 0.25}, "most_limiting_step": "CHCHC* → CHC* + CH*, in the dose and purge of H2O. Its barrier on the bare face is 1.19 eV. Made ten times faster both ways, it raises the growth a few cycles later from 0.009 to 0.024, the most of 27 tried that pile up no residue. Over the last 20 of 200 more cycles the mean growth is 0.023 with that haste, and 0.0091 without."}}, "optB88-vdW": {"outcomes": {"50 to 325 °C": "no growth of Rh, with solid C favoured", "350 °C": "self-limited growth, with solid C favoured", "375 to 650 °C": "self-limited growth"}, "°C": [100, 150, 200, 250, 300, 350, 400], "Rh in a cycle": [0, 0, 0, 0, 0, 0.54, 2.6], "Rh from the precursor alone, with no sink for its carbon": [0, 0, 0, 0, 0, 0.0054, 0], "Rh from the precursor alone, if its residues can form solids, and its carbon graphite, with no barrier": [0.0055, 0, 0, 0, 0, 0.11, 3.2], "C left in broken ligands by its first dose": [5.1, 13, 15, 16, 16, 16, 16], "at_325_°C_where_the_cycles_give_no_growth": {"left_on_each_nm2": {"O*": 8.0, "CCHCHC*": 3.4, "CCHCHCHC*": 0.68}, "most_limiting_step": "CCHCHCHC* → CHCHCHC* + C*, in the dose and purge of H2O. Its barrier on the bare face is 1.69 eV. Made ten times faster both ways, it raises the growth a few cycles later from 0.026 to 0.94, the most of 30 tried that pile up no residue. Over the last 20 of 200 more cycles the mean growth is 0.94 with that haste, and 0.026 without."}}, "RPBE": {"outcomes": {"50 to 650 °C": "no growth of Rh"}, "°C": [100, 150, 200, 250, 300, 350, 400], "Rh in a cycle": [0, 0, 0, 0, 0, 0, 0], "Rh from the precursor alone, with no sink for its carbon": [0, 0, 0, 0, 0, 0, 0], "Rh from the precursor alone, if its residues can form solids, and its carbon graphite, with no barrier": [0, 0, 0, 0, 0, 0, 0], "C left in broken ligands by its first dose": [0, 0, 0, 0, 0, 0, 0], "at_400_°C_where_the_cycles_give_no_growth": {"left_on_each_nm2": {"O*": 6.8}, "most_limiting_step": "Rh(C2H4)2(Cp)* → Rh(C2H4)2* + (Cp)*, in the dose and purge of Rh(C2H4)2Cp. Its barrier on the bare face is 0.46 eV. Made ten times faster both ways, it raises the growth a few cycles later from 8.6e-05 to 0.00072, the most of 26 tried that pile up no residue. Over the last 20 of 200 more cycles the mean growth is 0.00072 with that haste, and 8.6e-05 without."}}, "rev-vdW-DF2, if every adsorbate crowds every other": {"50 to 400 °C": "no growth of Rh, with solid C favoured", "425 °C": "self-limited growth, with solid C favoured", "450 to 475 °C": "self-limited growth", "500 °C": "no growth of Rh, with solid C favoured", "525 to 575 °C": "self-limited growth, with solid C favoured", "600 to 650 °C": "self-limited growth"}}, "one_simulated_cycle": {"about": "Cycle 3 of rev-vdW-DF2's simulation at 400 °C, on each nm². Only the largest amounts are given.", "doses": [{"dose": "Rh(C2H4)2Cp", "gases_given_off_less_taken_up": {"H2(g)": 4.8, "C2H4(g)": 3.0, "Rh(C2H4)2Cp(g)": -2.6, "H2O(g)": 2.5, "CO(g)": 1.7, "CO2(g)": 1.2}, "left_after_its_purge": {"CCHCHC*": 3.0, "O*": 1.4, "C*": 0.76, "CCHCHCHC*": 0.35}}, {"dose": "H2O", "gases_given_off_less_taken_up": {"H2(g)": 39, "H2O(g)": -35, "CO2(g)": 14, "CO(g)": 0.15, "O2(g)": 0.049}, "left_after_its_purge": {"O*": 8.0}}]}, "simulated_window_up_to_400_°C": {"rev-vdW-DF2": "375 to 400 °C", "r²SCAN+rVV10": "400 °C", "optB88-vdW": "375 to 400 °C", "RPBE": "none", "agreement": "The functionals disagree on whether there is one.", "rev-vdW-DF2, if every adsorbate crowds every other": "none", "what the precursor's own deposition leaves of each window if its carbon can also become graphite with no barrier": {"rev-vdW-DF2": "none", "r²SCAN+rVV10": "none", "optB88-vdW": "none"}, "caveat": "Within rev-vdW-DF2's window, a long dose of the precursor by itself favours solid C. It might go on decomposing on that solid, which the model can't show, so a real window may end far lower.", "solids_within_a_cycle": "At 400 °C rev-vdW-DF2 favours solid C after Rh(C2H4)2Cp, by 0.82 eV an atom. The model keeps such atoms on top, for another dose to remove, so a real film may be less pure, or that solid.", "self-limited growth, without the window's other conditions": {"rev-vdW-DF2": "350 to 400 °C", "r²SCAN+rVV10": "375 to 400 °C", "optB88-vdW": "350 to 400 °C", "RPBE": "none"}}}